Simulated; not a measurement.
{"fragment": "CH2CNH", "formula": "C2H3N", "face": "CoSi₂(110)", "about": "Part of a network of reactions for the thermal atomic layer deposition of CoSi2 on itself. The slab was cut from the crystal at rev-vdW-DF2's lattice (a = 5.349 Å), and is 7.6 Å thick, with its lowest 60% of atoms held and Co and Si outermost. In rev-vdW-DF2 its surface energy is 16% above that of the lowest face that was tried, (111), at chemical potentials midway between those of the film's equilibria with its two neighbouring solids. In rev-vdW-DF2's tests of this slab with Cl, CO and an adatom, a finer k-mesh than the energies' moved an energy of adsorption by up to 0.03 eV (1.8%), a wider cell (where the site was the same) by 0.02 eV (1.3%), and more held layers by 0.03 eV (1.8%), where the percentages are of those energies' mean size.", "method": "Plane-wave PAW DFT. rev-vdW-DF2 made the structures and vibrations, from starts that learned potentials proposed, and r²SCAN+rVV10, optB88-vdW and RPBE are single points on those structures. optB88-vdW is close kin to rev-vdW-DF2, so their agreement shows little, and RPBE has no dispersion, so it binds large fragments too weakly. A star marks what is adsorbed. Each fragment is alone in its cell on a clean face, where a film that grows is crowded and rough. Energies are electronic, with no zero-point energy unless they say so. The slab is Co30Si60, with its lowest 54 atoms held, in a cell of 1.21 nm² by 25 Å, with a dipole correction. Its k-mesh is 2×2 shifted for structures and 3×3 shifted for energies, which are extrapolated from a Gaussian smearing of 0.2 eV. Each energy had a search for lower electronic states. rev-vdW-DF2's also tested for a magnet, and the other methods have spin only where it found one. Free molecules and solids were relaxed in rev-vdW-DF2 too, in cells and meshes of their own, and each method has one cutoff for them and the slab. Atoms count as bonded within 1.22 times the sum of their covalent radii plus 0.1 Å, and hollows of different stacking aren't told apart. Wavenumbers are with the slab held still, so by the reduced mass the stretch of a bond to one of its atoms is too low, by up to about half where that atom is much the lighter.", "search": "The learned potential PET-MAD relaxed 112 starts, which were made by docking it at random sites. It then tried 64 changes to the lowest. Another learned potential relaxed 144 more starts. DFT relaxed 5 of the proposed structures.", "known_errors": ["Against 9 binding energies of H, O and small molecules on Ru, Rh and Ir, derived from measurements, the mean absolute error was 0.33 eV (29% of the mean size) in rev-vdW-DF2, 0.49 (43%) in r²SCAN+rVV10, 0.33 (29%) in optB88-vdW and 0.29 (25%) in RPBE. In rev-vdW-DF2, all of them were too strong. RPBE's error is mostly that of NH₃ and two alkanes, which it binds too weakly or not at all. In rev-vdW-DF2, 7 differences between them of over 0.2 eV (0.61 on average) were 25% off, and 100% had the right sign. So rev-vdW-DF2 missed our pass mark (0.2 eV and 25%, with differences under 50% off and 85% right in sign). Trends between faces are barely tested. No measured case had a halogen, a precursor or a large ligand, or was on Mo or a compound.", "A random 75 early fragments were searched again, about three times as hard and from another seed. In rev-vdW-DF2 that found a state over 0.1 eV lower (3% of a mean formation energy) in 6 of them, by at most 0.8 eV. The larger ones among them had had about 50 to 65 starts on PET-MAD, where later ones have 112."], "adsorption_energy_eV": {"reaction": "CH2CNH(g) → CH2CNH*", "rev-vdW-DF2": -2.42, "r²SCAN+rVV10": -2.68, "optB88-vdW": -2.43, "RPBE": -1.52, "range": "1.16 eV, 51% of their mean size (0.26 eV without RPBE)", "signs": "agree"}, "formation_energy_eV": {"reaction": "2 CH4(g) + NH3(g) → CH2CNH* + 4 H2(g)", "rev-vdW-DF2": 1.88, "r²SCAN+rVV10": 2.09, "optB88-vdW": 1.81, "RPBE": 2.9, "range": "1.09 eV, 50% of their mean size (0.28 eV without RPBE)", "signs": "agree"}, "desorption": {"about": "Whole, by detailed balance with an ideal gas, assuming that every collision sticks with no barrier, on 15 sites a nm². It may react sooner. The adsorbate's atoms vibrate harmonically on a rigid slab, with imaginary modes and those under 50 cm⁻¹ raised to that, which understates the entropy of what is loosely bound.", "°C": [200, 300, 400], "rev-vdW-DF2_zero_point_change_on_adsorbing_eV": 0.1, "free_energy_of_adsorption_at_10_Pa_eV": {"rev-vdW-DF2": [-0.98, -0.69, -0.41], "r²SCAN+rVV10": [-1.24, -0.95, -0.67], "optB88-vdW": [-0.98, -0.7, -0.41], "RPBE": [-0.08, 0.21, 0.49]}, "log10_rate_constant_per_s": {"rev-vdW-DF2": [-6.3, -2.0, 1.0], "r²SCAN+rVV10": [-9.1, -4.3, -1.0], "optB88-vdW": [-6.4, -2.1, 0.9], "RPBE": [3.3, 5.9, 7.7], "range": [12.4, 10.2, 8.7], "range_without_RPBE": [2.8, 2.3, 2.0]}}, "in_rev-vdW-DF2": {"bonded": "C to 1 Co; C to 1 Si; N to 1 Si", "bonds_to_the_slab_Å": {"C1–Co(s)": [2.19], "C4–Si(s)": [1.87], "N5–Si(s)": [1.83]}, "own_bonds_Å": {"C1–H2": 1.1, "C1–H3": 1.09, "C1–C4": 1.41, "C4–N5": 1.35, "N5–H6": 1.03}, "bader_charge_e": -1.29, "bader_charges_e": {"C1": -0.16, "H2": 0.03, "H3": 0.06, "C4": -0.17, "N5": -1.43, "H6": 0.38}, "work_function_eV": {"clean": 5.09, "with_it": 4.68}, "d_band_centre_of_the_bonded_atoms_when_clean_eV": -1.17, "largest_move_of_a_slab_atom_Å": 0.32, "wavenumbers_cm-1": "155 192 272 332 441 453 589 635 661 843 959 1137 1278 1356 1439 3000 3089 3356", "poses_and_their_eV_above_it_on_the_structures_mesh": [["C to 1 Co; C to 1 Si; N to 1 Si", 0.0], ["C to 1 Si; N to 1 Si", 0.12], ["C to 1 Co; C to 1 Co and 1 Si; N to 1 Co and 1 Si", 0.2], ["C to 1 Si; C to 1 Co and 1 Si; N to 1 Si", 0.26], ["C to 1 Si (×2); N to 1 Co", 0.32]], "structure_Å": "C1 0.00 0.00 2.14; H2 -0.60 0.59 2.83; H3 1.05 -0.12 2.43; C4 -0.61 -1.05 1.42; N5 -1.90 -1.46 1.46; H6 -2.51 -1.07 2.19; Co(s) 0.56 0.78 0.16; Si(s) 0.27 -1.60 -0.14; Si(s) -2.59 -2.30 0.00"}, "run_times": ["a search for a fragment's poses with the learned potential PET-MAD (96 atoms): 1,068 s on 16 vCPUs (Intel Xeon).", "relaxations with a learned potential, and not DFT (96 atoms): 30 s on one shared H100.", "rev-vdW-DF2 relaxation of a slab, 6 runs (90 to 96 atoms): 25 to 287 s each on 16 vCPUs (AMD EPYC, Intel Xeon).", "rev-vdW-DF2 single point on a slab, with a search for lower electronic states, 3 runs (90 to 96 atoms): 59 to 792 s each on 16 vCPUs (AMD EPYC, Intel Xeon).", "r²SCAN+rVV10 single point on a slab, with a search for lower electronic states, 2 runs (90 to 96 atoms): 132 to 152 s each on 16 vCPUs (AMD EPYC).", "optB88-vdW single point on a slab, with a search for lower electronic states, 2 runs (90 to 96 atoms): 95 to 154 s each on 16 vCPUs (Intel Xeon).", "RPBE single point on a slab, with a search for lower electronic states, 2 runs (90 to 96 atoms): 38 to 43 s each on 16 vCPUs (AMD EPYC).", "rev-vdW-DF2 force constants of an adsorbate by finite differences in the DFT code (96 atoms): 952 s on 16 vCPUs (Intel Xeon)."]}